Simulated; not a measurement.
{"formula": "CuAuNb2S4", "space_group": "P-3m1", "property": "orbital make-up of the electronic states", "method": {"name": "r²SCAN, with Löwdin's projections of the states", "program": "our DFT code", "known_error": "In our tests on 61 crystals, our DFT code and VASP agreed within 0.05 eV on a centre and 1 point on a share nine times in ten, but another choice of orbitals often changes a share by 10 to 60% of itself, and typically moves a centre by 0.1 eV, or by 0.3 for an early metal's d and 0.7 for a metal's p."}, "notes": ["Our DFT code projects the states on free atoms' orbitals, made orthogonal by Löwdin's method, and our own script averages over energy, so counts and shares are approximate.", "A shell's centre is the mean energy of the middle 80% of its filled states, over all its element's atoms, and its marks are the means around their 10% and 90% points. Its count includes its share of the bonds, so a formally empty shell has one too.", "Energies are from the valence-band top, and states are counted down to −12 eV, or −17 for Nb 4d and S 3p. A shell may have gaps between its marks, so its centre is a mean and needn't be a level. Weight in a distant band can pull a mark far out, and the centre too.", "The shares of the highest filled and the lowest empty state are means over any states that are degenerate with them. Those within 0.3 eV can differ, since a flatter band nearby can outweigh that state.", "These states are calculated without spin–orbit coupling, which would split Au 5d.", "The remaining notes are on the crystal's structure and ground state.", "r²SCAN puts Cu's and Ag's filled d levels too high, so such a compound's gap is typically 0.6 to 1.1 eV too narrow, and can close.", "With spin–orbit coupling a gap in r²SCAN is usually too narrow, so it needn't be nearer the real one than the gap without."], "caution": "Some of these results are doubtful; see the notes after them.", "structure": {"cell": {"a": 3.353, "c": 15.095}, "sites": [["Cu", "1a", 0, 0, 0], ["Au", "1b", 0, 0, 0.5], ["Nb", "2d", "1/3", "2/3", 0.2445], ["S", "2c", 0, 0, 0.1418], ["S", "2c", 0, 0, 0.3463]], "relaxed_in": "r²SCAN", "starting_structure": "a calculated one from the Open Quantum Materials Database"}, "values": {"filled_shells": {"Cu 3d": {"electrons_per_atom": 9.7, "centre_eV": -2.72, "lower_mark_eV": -4.2, "upper_mark_eV": -2.1}, "Au 5d": {"electrons_per_atom": 9.6, "centre_eV": -4.04, "lower_mark_eV": -5.9, "upper_mark_eV": -2.5}, "Nb 4d": {"electrons_per_atom": 4.2, "centre_eV": -3.2, "lower_mark_eV": null, "upper_mark_eV": -0.6}, "S 3p": {"electrons_per_atom": 4.5, "centre_eV": -4.5, "lower_mark_eV": -6.7, "upper_mark_eV": -2.3}}, "shares_within_0.3_eV_of_the_valence_band_top_percent": {"Nb 4d": 79, "S 3p": 14, "Cu 3d": 1, "Au 5d": 1, "the rest": 5}, "shares_within_0.3_eV_of_the_conduction_band_bottom_percent": {"Nb 4d": 40, "S 3p": 14, "Au 5d": 4, "Cu 3d": 2, "the rest": 40}, "shares_of_the_highest_filled_state_percent": {"Nb 4d": 82, "S 3p": 14, "Cu 3d": 1, "Au 5d": 1, "the rest": 3}, "shares_of_the_lowest_empty_state_percent": {"Nb 4d": 37, "S 3p": 14, "Au 5d": 4, "Cu 3d": 3, "the rest": 42}}, "ground_state": {"method": "r²SCAN", "program": "our DFT code", "energy_above_hull_meV_per_atom": 56, "magnetic_order": "none"}, "notes_on_the_results": {"notes": ["Part of Nb 4d lies far down, among the s bands, which pull its lower mark down to −9.4 eV, so that isn't given as a value.", "The rest of the states lies in shells that aren't named, such as most elements' outer s, or in no orbital, as between the atoms. At the conduction-band bottom it is so large that the named shells are a poor description. Most metals' empty p shells aren't projected on, so their neighbours' counts and shares take in part of that weight."]}, "run_times": {"this_property": ["Our DFT code, r²SCAN single point with density of states (8 atoms, 300 k-points, 1,444-point k-mesh for the density of states): 11 s on 16 vCPUs (AMD EPYC)."]}}